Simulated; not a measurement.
{"formula": "Pt3Cd", "space_group": "Cmmm", "property": "surface energy and work function", "of": {"face": "(0 1 0)", "terminations": ["2 Pt, with PtCd at 1.96 Å beneath it as cut", "PtCd, with 2 Pt at 1.96 Å beneath it as cut"]}, "method": {"name": "r²SCAN on a slab", "program": "dft", "known_error": "In our r²SCAN tests, work functions were 0.2 eV too low on average and up to 0.7 (37 faces of 16 crystals), and five elements' mean surface energies within 21% of measurement; compounds' are untested."}, "notes": ["The surface stress is rough: in our test on one face of a metal, it went from 0.8 to 1.9 N/m with the mesh and the thickness.", "The cut breaks 24.4 Pt–Cd (2.81 Å) and 24.4 Pt–Pt (2.81 Å) bonds per nm², for the two new faces together.", "The slab's two sides differ, so its energy and stress are their means, and any pair of numbers is in the order of the terminations.", "The slab is bare and stoichiometric. A learned potential (PET-OMat) chose its cut and starting positions, from which r²SCAN relaxed it, with its middle held. A reconstruction may have been missed, and no other thickness was tried.", "The values leave out spin–orbit coupling."], "caution": "The crystal's structure or ground state is in some doubt; see the notes after the results.", "values": {"mean_surface_energy_J_per_m2": 1.81, "work_function_eV": [5.54, 4.77], "mean_tensile_surface_stress_averaged_over_directions_N_per_m": 2.8, "outer_atoms_move_out_from_slab_middle_A": [{"Pt": -0.07}, {"Pt": -0.21, "Cd": 0.19}]}, "structure": {"cell": {"a": 5.767, "b": 7.823, "c": 2.838}, "sites": [["Pt", "2a", 0, 0, 0], ["Pt", "4f", 0.25, 0.25, 0.5], ["Cd", "2b", 0.5, 0, 0]], "relaxed_in": "r²SCAN", "starting_structure": "a calculated one from the Materials Project", "slab": {"atoms": 16, "thickness_A": 15.6, "surface_cell": {"a": 2.84, "b": 5.77, "gamma": 90.0}}}, "ground_state": {"method": "r²SCAN", "program": "dft", "energy_above_hull_meV_per_atom": 0, "magnetic_order": "none"}, "notes_on_the_results": {"notes": ["Another cut of this face gives 1.81 J/m².", "The remaining notes are on the crystal's structure and ground state.", "Only estimates put some other structures of this formula higher, so one may still be lower. They rest partly on a stored DFT result in the DFT code's r²SCAN, and partly on a structure that a learned potential relaxed, and DFT didn't."]}, "run_times": {"this_property": ["The learned potential PET-OMat, first guess at the structure, which DFT may not use (4 atoms): 9 s on 4 vCPUs (AMD EPYC).", "The learned potential PET-OMat, screening and relaxations of candidate slabs, 3 runs (at most 112 atoms): from 31 s (1 face) to 2.2 min (12 faces) on 16 vCPUs (AMD EPYC), summing to 3.5 min.", "r²SCAN relaxation in a fixed cell, 4 runs (cell with vacuum): from 22 s (12 atoms, 104 k-points, 4 steps) to 30 s (28 atoms, 49 k-points, 4 steps) on 16 vCPUs (AMD EPYC), summing to 98 s.", "r²SCAN single point, 4 runs (cell with vacuum): from 26 s (12 atoms, 240 k-points) to 40 s (28 atoms, 100 k-points) on 16 vCPUs (AMD EPYC), summing to 2.2 min.", "r²SCAN single point, 3 runs (4 atoms): from 35 s (2,900 k-points) to 42 s (3,360 k-points) on 4 vCPUs, summing to 1.9 min.", "Together these used 2.1 vCPU-hours.", "These runs were for 4 cuts of its faces together."]}}